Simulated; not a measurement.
{"formula": "Cs2Ce2Se5", "space_group": "Cmce", "property": "spin–orbit splittings at the band edges", "method": {"name": "r²SCAN with spin–orbit coupling", "program": "dft", "known_error": "In our tests on 11 semiconductors with no atom heavier than tellurium, r²SCAN's split-off energies were typically 5% under the measured ones (in Carrier and Wei, arXiv:cond-mat/0403409), while its gaps are usually too narrow, and its spin splittings have had only one test against measurement (Sakano et al., arXiv:1205.3005)."}, "notes": ["The bands, and so the gap, were made self-consistent with spin–orbit coupling, with no atom moved.", "The crystal has an inversion, which with time reversal keeps every level twofold, so no band's spins are split.", "Coordinates of k are in the reciprocal axes of the conventional cell.", "The remaining notes are on the crystal's structure and ground state.", "r²SCAN leaves the 4f electron of trivalent Ce at the Fermi level, which can make an insulator a metal. A partly filled 4f shell has several states in r²SCAN, and a calculation can end in one that is up to 0.1 eV per atom above the lowest."], "caution": "The crystal's structure or ground state is in some doubt; see the notes after the results.", "values": {"r²SCAN_gap_without_the_coupling_eV": 0.53, "r²SCAN_gap_with_the_coupling_eV": 0.36, "valence_top_at": "Γ", "conduction_bottom_at": "zone-boundary point k = (1, 0, 0)", "valence_spin_splitting_meV": 0, "valence_spin_splitting_coefficient_α_eV_Å": 0, "conduction_spin_splitting_meV": 0, "conduction_spin_splitting_coefficient_α_eV_Å": 0}, "structure": {"cell": {"a": 17.306, "b": 8.057, "c": 8.064}, "sites": [["Cs", "8d", 0.208, 0, 0], ["Ce", "8f", 0, 0.1643, 0.3361], ["Se", "4a", 0, 0, 0], ["Se", "16g", 0.1049, 0.1437, 0.6436]], "relaxed_in": "r²SCAN+rVV10", "starting_structure": "a calculated one from the Alexandria database"}, "ground_state": {"method": "r²SCAN+rVV10", "program": "dft", "energy_above_hull_meV_per_atom": 45, "magnetic_order": "none"}, "notes_on_the_results": {"notes": ["Without the coupling, the valence edge at Γ has three levels within 6.2 meV. With it, the second pair of levels there lies 93 meV lower than the first, and the third 210 meV lower. The closest fit to one threefold level has a split-off energy of 164 meV. That doesn't count as a value, since the fit misses one of the levels by 44 meV.", "Without the coupling, the conduction edge at the zone-boundary point k = (1, 0, 0) has three levels within 61 meV. With it, the second pair of levels there lies 65 meV higher than the first, and the third 98 meV higher. The closest fit to one threefold level has a split-off energy of 63 meV. That doesn't count as a value, since they may be unrelated f levels of Ce.", "The remaining notes are on the crystal's structure and ground state.", "At its size, the gap in r²SCAN+rVV10 is typically 20 to 40% too narrow, by our tests, and can be under half the real one.", "Its Ce comes out tetravalent, with no moment, which is doubtful in a compound without N, O, F or Cl: in our tests Ce was trivalent in all 30 such compounds that had a gap and a measured structure, though most of their formulas ask for that. So the real crystal, if it exists, may have moments on Ce, and then a narrower gap or none, whatever the method's usual error."]}, "run_times": {"this_property": ["r²SCAN single point, 2 runs (18 atoms): 25 s (3×3×3 k-mesh) and 54 s (90 k-points) on 4 vCPUs (Intel Xeon).", "r²SCAN single point with band energies (18 atoms, 48 k-points, bands at 64 k-points): 30 s on 16 vCPUs (Intel Xeon).", "r²SCAN single point with band energies (18 atoms, 48 k-points, bands at 8 k-points): 52 s on 4 vCPUs (Intel Xeon).", "r²SCAN+SOC single point with band energies (18 atoms, 36 k-points, with a search for the band edges over many further k-points): 56 s on 16 vCPUs (Intel Xeon).", "Together these used 32 vCPU-minutes."]}}